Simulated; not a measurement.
{"formula": "PdCu5Zn2", "space_group": "Pbam", "property": "electric field gradients and quadrupole couplings", "method": {"name": "r²SCAN", "program": "our DFT code", "known_error": "In our tests on 74 crystals, 83 quadrupole couplings of various elements lay typically 10% from the measured ones, and within 25% four times in five, though small ones can be far off."}, "notes": ["The gradients are for atoms at rest. Vzz is the tensor's principal value of largest size. A coupling is the size of eQVzz/h, for the isotope's tabulated quadrupole moment Q (Stone, IAEA, INDC(NDS)-0833, 2021). A site's number counts its element's sites in the structure's order.", "The gradient at Pd is what is left of large parts that cancel. In our repeats of gradients over 0.3 × 10²¹ V/m² that passed our other checks, our DFT code's and VASP's sizes differed by over a quarter at 3 of 36 sites of Pd and 12 of 55 of Pt."], "caution": "Some of these results are doubtful; see the notes after them.", "values": {"sites": {"Pd": {"Vzz_1e21_V_per_m2": -4.38, "asymmetry": 0.37, "isotope": "105Pd", "quadrupole_coupling_size_MHz": 69.8, "highest_NQR_line_MHz": 20.4}, "Cu1": {"Vzz_1e21_V_per_m2": -3.11, "asymmetry": 0.66, "Vzz_axis": "at 70° to its shortest bond (to Cu)", "isotope": "63Cu", "quadrupole_coupling_size_MHz": 16.5, "highest_NQR_line_MHz": 8.85}, "Cu2": {"Vzz_1e21_V_per_m2": -2.16, "asymmetry": 0.1, "Vzz_axis": "at 32° to its shortest bond (to Cu)", "isotope": "63Cu", "quadrupole_coupling_size_MHz": 11.5, "highest_NQR_line_MHz": 5.74}, "Cu3": {"Vzz_1e21_V_per_m2": -2.44, "asymmetry": 0.93, "Vzz_axis": "along c", "isotope": "63Cu", "quadrupole_coupling_size_MHz": 13.0, "highest_NQR_line_MHz": 7.38}, "Zn": {"Vzz_1e21_V_per_m2": 1.48, "asymmetry": 0.08, "isotope": "67Zn", "quadrupole_coupling_size_MHz": 4.38, "highest_NQR_line_MHz": 1.31}}}, "structure": {"cell": {"a": 5.204, "b": 10.377, "c": 3.663}, "sites": [["Pd", "2a", 0, 0, 0], ["Cu", "2c", 0, 0.5, 0], ["Cu", "4g", 0.009, 0.255, 0], ["Cu", "4h", 0.2395, 0.63, 0.5], ["Zn", "4h", 0.2454, 0.8747, 0.5]], "relaxed_in": "r²SCAN", "starting_structure": "a calculated one from the Alexandria database"}, "ground_state": {"method": "r²SCAN", "program": "our DFT code", "energy_above_hull_meV_per_atom": 26, "magnetic_order": "none"}, "notes_on_the_results": {"notes": ["By Löwdin's projections, Cu1's d orbitals hold 9.81 electrons, and dxy + dx²−y² − (dxz + dyz)/2 − dz² is 0.00, with z along the axis of Vzz; Cu2's d orbitals hold 9.81 electrons, and dxy + dx²−y² − (dxz + dyz)/2 − dz² is 0.00, with z along the axis of Vzz; Cu3's d orbitals hold 9.81 electrons, and dxy + dx²−y² − (dxz + dyz)/2 − dz² is 0.00, with z along the axis of Vzz. These counts move charge from anions to cations, so they compare only between sites with like neighbours, and to about 0.03 electron. A positive imbalance makes Vzz more positive, but uneven p orbitals, which aren't counted, often outweigh it.", "At Pd and Zn, a coarser mesh of k-points may change the gradient by up to a quarter, or by 0.04 × 10²¹ V/m² where it is small.", "Where the asymmetry is near 1, Vzz's sign and axis say little."]}, "run_times": {"this_property": ["Our DFT code, r²SCAN single point with electric field gradients, 2 runs (16 atoms): 20 s (448 k-points) and 43 s (936 k-points) on 16 vCPUs (Intel Xeon).", "Our DFT code, r²SCAN single point (16 atoms, 448 k-points): 16 s on 16 vCPUs (AMD EPYC).", "Together these used 21 vCPU-minutes."]}}